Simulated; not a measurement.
{"step": "O–H → H on another O, sought towards the channel's middle, in a cell of charge +1", "site": "one of the stack's own O atoms", "place": "0.1 Å into the amorphous InGaZnO₄ from interface 2, amorphous InGaZnO₄ over amorphous HfO₂", "stack": "amorphous HfO₂ on amorphous InGaZnO₄", "series": ["a proton's hop in amorphous HfO₂, towards the channel's middle, in a stack of amorphous HfO₂ on amorphous InGaZnO₄, by its depth at interface 2, amorphous InGaZnO₄ over amorphous HfO₂"], "model": "The clean cell has 260 atoms and is 11.0 × 11.0 Å in the plane. It repeats 14 Å of amorphous InGaZnO₄ and 12 Å of amorphous HfO₂, with no vacuum. The periodic stack has 14 Å of amorphous InGaZnO₄ and 12 Å of amorphous HfO₂, with two abrupt interfaces and no hydrogen. Both glasses were melted and quenched together, with walls to keep their cations from mixing, on the learned potential NEP89, and then annealed on the learned potential PET-MAD, while a restraint kept the layers from polarising along the normal. This one was chosen from 8 that r²SCAN relaxed, by their energies, gaps, built-in fields and odd coordinations. r²SCAN aged it by keeping whichever of 280 local disturbances lowered it, and relaxed its atoms and its period at a fixed area. It is one model of many possible local structures.", "method": "Plane-wave PAW DFT in our DFT code, with waves that fade out about a cutoff of 510 eV and end at 561, the one k-point (¼, ¼, ¼) and 0.01 eV of Gaussian smearing. A model of springs sketched routes for this step, with its possible partners and the sides from which they meet. A learned potential followed those, and proposed 3 routes. The meta-GGA r²SCAN took a single point at each one's top, and relaxed the ends of the lowest 2, with all atoms free in a fixed lattice. It ran a climbing-image nudged elastic band of five inner images on 2 of them, and the one with about the lowest top is given, with a preference for the named bonds and for low ends. The screened hybrid HSE06 then relaxed that route's ends and band again. The values in the double range-separated hybrid HISS are single points on HSE06's structures. A charge's periodic images are removed by this study's own solution of Komsa and Pasquarello's model for layered dielectrics. A band edge is the bulk's in the same functional, lined up by the potential in its layer. Every functional's start, top and end were solved with a search for lower electronic states. This is one step at one site of one model, and another mechanism can be lower. The energies have no vibrations, tunnelling or temperature.", "known_errors": "Against 10 measured activation energies of H₂'s reaction with dangling bonds and of the H's loss, with zero-point terms, HSE06 was 0.35 eV off on average (16% of their size). That missed our marks, but beat predicting no change between like cases. The others' mean misses were: HISS 0.36 eV (17%), r²SCAN 0.39 eV (18%). At the Si and Ge of a channel, its barriers counted from H₂ in the gas were on average 0.33 eV too low (21%), and its energies to free an H atom 0.48 eV too high (18%). Some of the measured barriers count from H₂ dissolved in the oxide, which could move that first error by 0.1 eV (6%) either way. Those are all in Si, SiGe, SiC or SiO₂, and no other material's, passivant's or step's energy was checked. In 162 cases drawn at random, a wider search from another seed found a top over 0.1 eV lower in r²SCAN for 11, by up to 1.05 eV (65% of its barrier). In 124 cases, VASP's r²SCAN barrier on the same structures differed by 0.01 eV on average (0.9%).", "notes": ["The two paths differ in whether In32–O231, In39–O181 and Zn44–O230 change, so some of the functionals' spread may come from that."], "conventions": "The reaction energy is the end's less the start's. Each is this route's own local minimum, with the reactants or the products side by side, and their lowest form can lie well under it. Atoms keep their numbers in the clean stack, but for added ones and the site's own H, which follow those, and z runs across the layers. Each near atom is given in one periodic image, so a bond may cross the cell's edge. An IAO charge is an atom's charge in our DFT code's intrinsic atomic orbitals. This thin cell's gap is wider than the bulk's, so it can hold a carrier on atoms that it would leave in a thick layer.", "bonds_in_HSE06": {"broken": ["In32–O231", "In39–O181", "O186–H261"], "formed": ["In35–O186", "In39–O204", "O67–Hf145", "O230–H261"]}, "barrier_eV": {"HSE06": 0.93, "HISS": 0.9, "r²SCAN": 0.95}, "reverse_barrier_eV": {"HSE06": 0.97, "HISS": 1.02, "r²SCAN": 1.0}, "reaction_energy_eV": {"HSE06": -0.04, "HISS": -0.12, "r²SCAN": -0.05}, "agreement_of_the_functionals": {"spread_of_the_barrier": "0.05 eV, or 5% of HSE06's barrier", "all_give_the_reaction_energy_one_sign": true}, "paths": {"HSE06": {"distance_along_it_angstrom": [0.0, 0.97, 1.97, 2.71, 3.49, 4.2, 4.93], "uncorrected_energy_eV": [0.0, 0.34, 0.92, 0.74, 0.29, 0.0, -0.06], "lengths_angstrom": {"In32–O231": [2.32, 2.38, 2.41, 2.41, 2.45, 2.55, 2.74], "In35–O186": [2.9, 2.55, 2.35, 2.38, 2.35, 2.36, 2.38], "In39–O181": [2.42, 2.4, 2.4, 2.42, 2.44, 2.49, 2.83], "In39–O204": [2.92, 3.02, 3.01, 2.95, 2.86, 2.71, 2.35], "O67–Hf145": [2.95, 2.76, 2.58, 2.53, 2.51, 2.52, 2.45], "O186–H261": [1.01, 0.97, 0.98, 1.2, 1.81, 2.42, 2.55], "O230–H261": [2.96, 2.64, 1.73, 1.17, 0.96, 0.96, 0.98]}}, "r²SCAN": {"distance_along_it_angstrom": [0.0, 0.97, 1.95, 2.59, 3.37, 4.0, 4.67], "uncorrected_energy_eV": [0.0, 0.37, 0.94, 0.78, 0.31, 0.02, -0.06], "lengths_angstrom": {"In35–O186": [2.9, 2.54, 2.37, 2.4, 2.37, 2.37, 2.41], "In39–O204": [2.89, 2.99, 2.97, 2.92, 2.83, 2.69, 2.39], "Zn44–O230": [2.3, 2.77, 2.93, 2.85, 2.95, 2.92, 2.84], "O67–Hf145": [2.95, 2.75, 2.59, 2.54, 2.53, 2.52, 2.46], "O186–H261": [1.01, 0.98, 0.98, 1.16, 1.79, 2.33, 2.59], "O230–H261": [2.97, 2.6, 1.7, 1.23, 0.97, 0.96, 0.97]}}}, "hydrogen's_vibrations_in_r²SCAN": {"moving_atoms_with_all_others_held": ["H261"], "harmonic_modes_per_cm": {"start": [1073, 1206, 2687], "top": ["491i", 1346, 3188], "end": [580, 914, 3535]}, "zero_point_energy_to_add_eV": {"barrier": {"H": -0.027, "D": -0.019}, "reverse_barrier": {"H": -0.031, "D": -0.022}, "reaction_energy": {"H": 0.004, "D": 0.003}}}, "rates": {"about": "Estimates as (kT/h) exp(−barrier/kT), with any zero-point term above, and with no entropy or tunnelling. They are for atoms that already lie as at that end, so the supply of a reactant isn't in them. A barrier under 0.15 eV has none, nor has a path with no top between its ends, or an end that is held or that lies over a dip. The isotope ratio is from the harmonic partition functions of the modes above. An error of 0.1 eV is a factor of 18 at 125 °C, and of 6 at 400 °C.", "forward at 125 °C": {"log10_per_second": {"HSE06": 1.5, "HISS": 1.9, "r²SCAN": 1.2}, "spread_in_decades": 0.7, "rate_over_that_with_D_for_every_moving_H": 1.3}, "forward at 400 °C": {"log10_per_second": {"HSE06": 6.4, "HISS": 6.6, "r²SCAN": 6.2}, "spread_in_decades": 0.4, "rate_over_that_with_D_for_every_moving_H": 1.3}, "reverse at 125 °C": {"log10_per_second": {"HSE06": 1.0, "HISS": 0.4, "r²SCAN": 0.7}, "spread_in_decades": 0.6, "rate_over_that_with_D_for_every_moving_H": 1.5}, "reverse at 400 °C": {"log10_per_second": {"HSE06": 6.1, "HISS": 5.7, "r²SCAN": 5.9}, "spread_in_decades": 0.4, "rate_over_that_with_D_for_every_moving_H": 1.5}}, "electrons_in_HSE06": {"gap of amorphous InGaZnO₄, eV": 2.62, "start": {"iao_charges": {"H261": 0.35, "O186": -0.87, "O230": -1.0}}, "top": {"iao_charges": {"H261": 0.34, "O186": -0.85, "O230": -0.95}}, "end": {"iao_charges": {"H261": 0.35, "O186": -0.93, "O230": -0.84}}}, "ends_in_HSE06": {"start": [{"atom": "H261", "bonds_angstrom": {"O186": 1.005}}, {"atom": "O186", "bonds_angstrom": {"H261": 1.005, "Zn44": 2.025, "Hf169": 2.231, "Hf155": 2.317}, "bond_angles_degrees": [88.1, 92.9, 103.4, 109.3, 121.0, 127.3]}, {"atom": "O230", "bonds_angstrom": {"Zn50": 1.94, "In32": 2.14, "Hf155": 2.15}, "bond_angles_degrees": [96.6, 101.2, 108.5]}], "end": [{"atom": "H261", "bonds_angstrom": {"O230": 0.976}}, {"atom": "O186", "bonds_angstrom": {"Zn44": 1.955, "Hf155": 2.115, "Hf169": 2.158, "In35": 2.384}, "bond_angles_degrees": [91.7, 99.2, 103.6, 107.1, 122.1, 124.7]}, {"atom": "O230", "bonds_angstrom": {"H261": 0.976, "Zn50": 1.974, "In32": 2.149, "Hf155": 2.264}, "bond_angles_degrees": [90.4, 97.2, 101.4, 107.3, 121.3, 134.3]}]}, "near_atoms_in_HSE06_angstrom": {"start": {"H261": [0.06, -0.89, -0.93], "O186": [-0.68, -0.35, -0.53], "O230": [0.59, 1.3, 0.99], "Zn44": [0.0, -0.92, 1.3], "Hf155": [0.3, 1.66, -1.11], "O231": [1.82, -1.01, 1.84], "O192": [2.31, 0.85, -0.93], "In35": [-2.21, 1.16, 1.42], "O189": [0.17, 0.4, -2.79], "O67": [1.29, -1.77, -1.52], "O238": [-1.72, 2.49, -0.06], "O134": [-1.67, -0.68, 2.29], "Hf169": [-2.5, -1.1, -1.59], "In32": [2.69, 1.09, 1.35], "O94": [-1.18, -2.67, -2.02], "Zn50": [0.29, 3.12, 1.58], "O62": [-3.46, -0.14, 0.15], "Zn53": [-0.21, -3.6, -0.6], "Hf141": [0.18, -1.71, -3.34], "O103": [-1.17, 2.41, 2.91], "O244": [-3.0, 0.78, -2.37], "O125": [0.92, 3.67, -0.45], "O77": [0.29, 0.21, 4.43], "O70": [2.28, 3.3, 2.12], "O204": [1.16, -4.7, -1.43], "In39": [2.64, 4.61, 0.44], "Hf145": [2.72, -4.11, -2.61], "O181": [4.72, 5.35, 1.44]}, "top, those over 0.1 Å from the start": {"H261": [0.0, 0.0, 0.0], "O186": [-0.91, -0.29, -0.17], "O230": [0.69, 1.35, 0.82], "Zn44": [-0.21, -1.37, 1.49], "Hf155": [0.38, 1.83, -1.21], "O231": [1.67, -1.09, 1.82], "O192": [2.35, 0.83, -1.04], "In35": [-2.13, 1.07, 1.3], "O67": [1.46, -1.94, -1.63], "O134": [-1.77, -0.73, 2.4], "O103": [-1.12, 2.31, 2.86], "O125": [0.95, 3.76, -0.51], "O77": [0.23, 0.15, 4.5], "Hf145": [2.69, -4.0, -2.58]}, "end, those over 0.1 Å from the start": {"H261": [0.69, 0.44, 1.53], "O186": [-0.93, -0.09, -0.36], "O230": [0.73, 1.3, 1.09], "Zn44": [-0.29, -1.4, 0.94], "Hf155": [0.22, 1.52, -1.11], "O231": [1.55, -1.07, 1.72], "In35": [-2.18, 1.07, 1.3], "O189": [0.25, 0.28, -2.74], "O67": [1.46, -2.16, -1.59], "In32": [2.88, 1.28, 1.24], "O62": [-3.57, -0.2, 0.15], "Zn53": [-0.18, -3.8, -0.67], "O103": [-1.1, 2.35, 2.85], "O125": [0.83, 3.5, -0.42], "O70": [2.35, 3.35, 2.03], "O204": [1.28, -4.98, -1.23], "In39": [2.46, 4.72, 0.32], "Hf145": [2.7, -4.06, -2.52], "O181": [4.92, 5.45, 1.54]}}, "other_routes_in_r²SCAN": ["Its top lies 0.09 eV over the given one's."], "run_times": ["r²SCAN relaxation in our DFT code (260 atoms): 120 s on 16 vCPUs (AMD EPYC).", "r²SCAN single point with a search for lower states in our DFT code, 4 runs (260 to 261 atoms): 162 to 190 s each on 32 vCPUs (AMD EPYC).", "sketches of the reaction's routes from a model of springs: 5 s on 2 vCPUs (AMD EPYC).", "searches for saddles and their ends with a learned potential, and not DFT (261 atoms): 14 s on one shared H100.", "r²SCAN single point in our DFT code, 3 runs (261 atoms): 66 to 90 s each on 16 vCPUs (AMD EPYC).", "r²SCAN relaxation of a reaction's end in our DFT code, 4 runs (261 atoms): 139 to 217 s each on 16 vCPUs (AMD EPYC).", "r²SCAN elastic band in our DFT code, 2 runs (261 atoms): 512 to 541 s each on 32 vCPUs (AMD EPYC).", "HSE06 relaxation in our DFT code (260 atoms): 395 s on 32 vCPUs (AMD EPYC).", "HSE06 single point with a search for lower states in our DFT code (260 atoms): 70 s on one H100.", "HSE06 relaxation of a reaction's end in our DFT code, 2 runs (261 atoms): 22 to 33 s each on one H200.", "HSE06 elastic band in our DFT code (261 atoms): 130 s on one H200.", "HSE06 single point with a search for lower states in our DFT code, 3 runs (261 atoms): 58 to 63 s each on one H200.", "HISS single point with a search for lower states in our DFT code, 2 runs (261 atoms): 86 to 88 s each on one H100.", "HISS single point with a search for lower states in our DFT code, 2 runs (260 to 261 atoms): 81 to 98 s each on one H200.", "r²SCAN displacements of hydrogen in our DFT code, 3 runs (261 atoms): 224 to 261 s each on 16 vCPUs (AMD EPYC)."]}